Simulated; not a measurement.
{"material": "amorphous Si₄₇B₂₅Zn₁₆La₁₂ oxide", "nominal_atomic_percent": {"B": 9.42, "La": 4.52, "O": 62.34, "Si": 17.7, "Zn": 6.03}, "how_its_cells_were_made": "The learned potential PET-MAD-S 1.6 cooled 6 melts of about 100 atoms (starting temperature 4200 to 4400 K) at 110 to 120 K/ps, with its pressure corrected to DFT's, to 45% of their starting temperature, and then to 300 K in a few ps. VASP, in r²SCAN+rVV10 without spin, then relaxed each glass's atoms and volume at 0 K. Springs kept the hot anions from pairing. So fast a quench leaves more disorder than a real glass has, and the composition may really crystallise or unmix.", "caution": "Some of these results are doubtful; see the notes after them.", "cell": "Number 4 of 6. One cell's values scatter about the glass's.", "atoms_in_the_cell": {"B": 10, "La": 4, "O": 63, "Si": 18, "Zn": 6}, "structure": {"method": "A learned potential's quench, last relaxed in r²SCAN+rVV10 by our DFT code.", "cubic_cell_side_angstrom": 11.178, "positions_angstrom": {"B": [[6.23, 3.8, 9.86], [1.93, 10.36, 7.79], [4.11, 2.43, 9.1], [4.65, 7.17, 2.17], [0.64, 2.75, 2.4], [2.54, 1.23, 10.63], [10.14, 4.32, 1.49], [10.34, 8.81, 7.2], [1.27, 0.61, 3.54], [1.33, 7.41, 4.93]], "La": [[10.54, 1.09, 8.16], [8.08, 6.14, 10.33], [4.01, 7.27, 7.87], [3.69, 0.49, 5.98]], "O": [[9.14, 1.13, 10.32], [1.63, 6.86, 8.68], [9.88, 9.03, 4.45], [3.73, 1.36, 9.95], [2.46, 3.07, 5.7], [3.27, 2.7, 8.08], [8.97, 9.17, 1.46], [7.99, 9.85, 10.3], [7.95, 3.29, 4.72], [4.46, 9.07, 9.97], [10.21, 2.24, 6.0], [5.19, 0.19, 7.85], [4.7, 0.75, 1.44], [10.22, 7.41, 11.1], [2.57, 0.37, 3.76], [1.79, 3.24, 1.88], [9.1, 6.6, 3.94], [1.54, 0.3, 7.09], [6.54, 7.04, 8.2], [6.66, 0.51, 5.77], [4.15, 8.25, 1.44], [9.96, 5.8, 8.97], [0.73, 1.92, 3.51], [2.96, 9.58, 7.42], [6.99, 7.76, 0.41], [10.89, 7.67, 7.0], [10.59, 3.05, 1.88], [0.37, 5.1, 7.04], [8.3, 7.69, 6.16], [0.59, 6.47, 4.28], [9.04, 4.39, 6.91], [4.86, 2.71, 6.08], [2.25, 11.17, 11.13], [7.54, 3.7, 9.75], [5.78, 4.93, 10.61], [1.67, 2.26, 10.7], [6.67, 10.31, 1.39], [0.87, 4.81, 11.08], [6.97, 9.53, 7.4], [4.65, 5.9, 1.65], [6.4, 0.64, 10.5], [0.11, 8.44, 2.23], [0.31, 10.83, 3.38], [11.08, 9.91, 0.06], [5.03, 7.35, 3.45], [5.31, 3.0, 9.27], [5.63, 7.92, 5.91], [2.1, 8.56, 11.02], [3.43, 4.1, 0.06], [7.23, 1.87, 1.43], [1.16, 10.16, 8.99], [1.99, 7.03, 6.09], [1.33, 8.71, 4.54], [10.37, 4.33, 4.59], [7.25, 8.62, 3.98], [7.82, 0.54, 8.26], [9.91, 9.95, 7.41], [9.13, 4.43, 0.62], [10.7, 3.21, 8.67], [4.79, 9.88, 4.29], [3.85, 5.12, 7.09], [10.63, 5.4, 2.2], [3.83, 6.66, 10.49]], "Si": [[1.87, 3.7, 0.3], [10.39, 8.67, 0.88], [10.44, 5.73, 3.75], [6.68, 11.1, 7.24], [4.4, 5.37, 0.15], [7.89, 0.24, 9.88], [3.69, 8.21, 11.05], [6.93, 7.98, 6.99], [0.08, 9.26, 3.62], [6.25, 0.69, 1.04], [1.35, 9.93, 10.58], [10.26, 4.56, 7.98], [5.66, 8.53, 4.37], [0.94, 6.58, 7.28], [9.26, 3.51, 5.55], [8.62, 8.01, 4.58], [3.63, 3.6, 6.69], [7.58, 9.22, 0.61]], "Zn": [[0.36, 6.35, 10.16], [4.85, 10.86, 9.66], [0.7, 2.97, 5.36], [8.43, 2.68, 0.16], [4.12, 10.82, 2.77], [6.56, 2.39, 5.43]]}}, "density": {"method": "The volume that VASP's r²SCAN+rVV10 gave after the learned potential's quench.", "known_error": "It was 4% from the measured density (root mean square) in 45 oxide glasses and dense films.", "g_per_cm3": 3.05}, "thermal_conductivity": {"method": "Calculated by the harmonic theory of Allen and Feldman, in r²SCAN+rVV10 without spin, by our plane-wave PAW DFT code. That relaxed the cell's atoms again at its volume, to 0.003 eV/Å, and found its force constants by perturbation theory, at 500 eV and Γ. They were interpolated to 4×4×4 wavevectors, with the long-ranged forces of the Born charges. A mode's diffusivity sums its couplings to the others by the heat flux, and we gave that sum's delta function a Gaussian's standard deviation of 1.4 meV, which is four spacings of the lower half of the modes. The modes have Bose–Einstein statistics, and the structure is frozen at every temperature. Anharmonicity, the long free paths of sound waves, any electrons' heat and a film's interfaces are left out.", "known_error": "It usually reads low, and it failed its check on films. For about 55 bulk oxide glasses at room temperature, it gave a median 0.8 of the measured value, and 0.65 to 1.1 for eight in ten. About a quarter of those were measured as diffusivities, which we multiplied by our own heat capacities. For 19 oxide and nitride films the median was 0.8 too, but that range was 0.5 to 1.6, and it predicted the changes between one laboratory's films no better than assuming none. In–Zn and In–Ga–Zn oxides read 0.45 to 0.75, and no oxide of Hf or Zr could be checked. Other temperatures are nearly unchecked, and the cold values can be much lower still, as Si₃N₄'s was at 100 K.", "at_300_k_w_per_m_k": 0.532, "along_x_y_and_z_at_300_k_w_per_m_k": [0.513, 0.605, 0.479], "by_temperature_w_per_m_k": {"100 K": 0.314, "150 K": 0.399, "200 K": 0.456, "250 K": 0.499, "300 K": 0.532, "400 K": 0.579, "500 K": 0.611, "600 K": 0.633}}, "dielectric_response": {"method": "Perturbation theory in r²SCAN+rVV10 by our DFT code, on a shifted 2×2×2 mesh, with the ions' part from the harmonic modes at Γ. One soft mode can dominate that part in a cell.", "known_error": "These weren't themselves checked against measurements. In 356 oxide cells both constants were a median 2% above those of a method in VASP, whose static constant erred by about 25% against measured oxides. That one was 1.6 to 1.8 times too high for five of nine films with much La or Zr, and only 0.4 to 0.6 of the four highest measured constants, those of Nb₂O₅, SrTa₂O₆, LaLuO₃ and a bismuth borate.", "electronic_dielectric_constant": 2.54, "static_dielectric_constant": 6.79, "mean_born_charges_e": {"B": 2.23, "La": 3.92, "O": -1.69, "Si": 3.16, "Zn": 1.98}}, "notes_on_the_results": {"caution": ["In this cell, as last relaxed in r²SCAN+rVV10 by our DFT code, boron has only two neighbours within 2 Å at 1 of 10 sites. The learned potential's fast quench often leaves such atoms, which a real glass needn't have. In r²SCAN+rVV10, cells with them typically have a harmonic mode at 1,800 to 2,100 cm⁻¹, which cells without them lack."]}, "run_times": ["r²SCAN+rVV10 relaxation, perturbation theory with a field and Allen–Feldman sums in our DFT code (101 atoms): 535 s on 16 vCPUs (AMD EPYC)."]}